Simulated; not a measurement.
{"formula": "Cu4CrSe4", "space_group": "I-42m", "property": "lattice thermal conductivity", "of": {"temperature_K": 600}, "method": {"name": "the phonons' Boltzmann equation with three-phonon, four-phonon and isotope scattering but none by electrons or spins, and wave-like tunnelling between branches, on forces from r²SCAN", "program": "The DFT code, phono3py 4.13 and FourPhonon 1.3, with our own scripts for the force constants", "known_error": "In our tests near 300 K, some in PBEsol, crystals that were too anharmonic for this method or had imaginary modes came out at 0.3 to 4 times the measured value."}, "notes": ["The crystal is taken as perfectly ordered, and any mixing of its elements on one kind of site, as in a solid solution, would usually lower the conductivity, and greatly if their masses differ widely.", "An element's sites are numbered in the order in which the structure lists them.", "The supercells' electrons are smeared by 0.2 eV, which weakens any anomaly that comes from the Fermi surface.", "Wavevectors q are in the reciprocal axes of the conventional cell.", "The remaining notes are on the crystal's structure and ground state.", "r²SCAN can give a metal moments that are too large, or that the real one lacks, and can choose the wrong order."], "caution": "Some of these results are doubtful; see the notes after them.", "values": {"conductivity_W_per_m_K": null}, "structure": {"cell": {"a": 5.578, "c": 11.234}, "sites": [["Cu", "4c", 0, 0.5, 0], ["Cu", "4e", 0, 0, 0.2461], ["Cr", "2a", 0, 0, 0], ["Se", "8i", 0.2502, 0.2502, 0.1252]], "relaxed_in": "r²SCAN", "starting_structure": "a calculated one from the Alexandria database"}, "ground_state": {"method": "r²SCAN", "program": "dft", "energy_above_hull_meV_per_atom": 89, "magnetic_order": "ferromagnetic"}, "notes_on_the_results": {"notes": ["The conductivity isn't settled, since in displacements as large as thermal motion's at 600 K the cubic forces are 38.7% of the harmonic ones, and we trust force constants of the lattice at rest only up to 30%. The fitted force constants give no imaginary phonon.", "Its phonons' widths are on average 11.5% of their frequencies, where we trust this perturbation theory only up to 8%. Without four-phonon scattering, whose calculated rates are unsure once they are so high, the mean width would be 7.4%. The solution itself came to 1.34 W/(m K), as a mean over directions. That and the figures below may be far off, and count as no values. In our tests, crystals that were too anharmonic mostly came out at 0.4 to 0.9 times their measured conductivities, but CuI at 4 times. The force constants were fitted to the forces in 130 randomly displaced supercells, without the long-range forces of Born charges, which need a gap.", "By direction, the solution came to 1.37 W/(m K) in the plane of a and b, and 1.27 along c.", "The forces are those of the ferromagnetic state that was calculated, at 0 K. Heat that the spins carry is left out, and so is their scattering of phonons. That scattering would lower the lattice's part, above all where the spins are disordered. In r²SCAN the crystal has no gap, or one of under 0.1 eV. Heat that electrons carry, which is most of a good metal's, is left out, and so is their scattering of phonons. In our test, InAs, InSb and black phosphorus, whose calculated gaps are under 0.1 eV, came within 13% of their measured conductivities. Cu, TiC and θ-TaN came within 15% of the lattice's part in published calculations that have that scattering, but W was 4 times as high. Al was about 2 to 3.5 times as high as published even without it. TiN, HfN, TaC and NbC, which were checked for their high values, were 4 to 9 times as high as published lattice parts.", "The heat capacity is 2.11 MJ/(m³ K). In displacements as large as classical thermal motion's, the cubic forces are 39% of the harmonic ones. The strongest bonds set that figure, which says little of a loosely held atom. Over all the modes, most of which carry little heat, the phonons' widths are on average 11.5% of their frequencies, and would be 7.4% without four-phonon scattering. Four-phonon collisions make 24% of the scattering of those that carry the heat.", "Half of the heat is carried by phonons below 27 cm⁻¹, and nine tenths below 60, in a spectrum that reaches 277 and whose widest gap runs from 209 to 263. Half is carried by free paths of over 37 nm, in modes that hold 0.30% of the heat capacity. Half is carried by phonons that are faster than 2.1 km/s, and half by those that live longer than 14 ps. These medians follow whichever modes still carry the heat, so more scattering can raise them.", "By frequency, 31% of the heat is carried below 20 cm⁻¹, and from there, in steps of 10 cm⁻¹, the shares are 26, 17, 12, 4, 3 and 3%, with 4% above 80. By branch, counted from the lowest at each wavevector, the first 6 carry 34, 34, 22, 2, 1 and 3%, and the other 21 together 4%.", "These are the 8 modes with the largest shares of the heat on this mesh of 1,210 wavevectors, each with its number of equivalent wavevectors, its frequency, speed and lifetime, and their joint share: branch 3 at q = (1/11, 0, 0), ×4, 21 cm⁻¹, 3.8 km/s, 38 ps, 6.7%; branch 1 at q = (1/11, 0, 0), ×4, 12 cm⁻¹, 2.2 km/s, 110 ps, 6.3%; branch 2 at q = (1/11, 0, 1/5), ×8, 19 cm⁻¹, 2.3 km/s, 34 ps, 3.9%; branch 3 at q = (1/11, 0, 1/5), ×8, 33 cm⁻¹, 3.9 km/s, 11 ps, 3.8%; branch 2 at q = (1/11, 0, 0), ×4, 13 cm⁻¹, 2.4 km/s, 51 ps, 3.5%; branch 2 at q = (0, 0, 1/5), ×2, 13 cm⁻¹, 2.2 km/s, 95 ps, 3.1%; branch 1 at q = (0, 0, 1/5), ×2, 13 cm⁻¹, 2.2 km/s, 95 ps, 3.1%; branch 2 at q = (1/11, 1/11, 0), ×4, 17 cm⁻¹, 2.2 km/s, 56 ps, 2.8%. The modes nearest Γ also stand for the longer waves that the mesh misses, so their shares, and those of the lowest frequencies, depend on the mesh. The four-phonon rates are sampled at random, so the lifetime and share of a mode that is scattered mostly that way can be far off.", "It would be 28% higher without four-phonon scattering, the same with one isotope of each element, and the same by relaxation times, which treat every collision as resisting the flow. Tunnelling between modes gives 13% of it, or 0.18 W/(m K), which is left out of the shares of the heat above. Our own correction for the longest sound waves, which phono3py's mesh samples poorly, gives 16% of the conductivity. In grains of 100 nm, whose walls scatter every phonon, it is 0.93 W/(m K), or 69% as much. That includes 0.18 W/(m K) of tunnelling, which was calculated again with the walls' scattering added to the modes' widths. Of the heat in those grains, tunnelling aside, half is carried below 34 cm⁻¹ and nine tenths below 72, and the lowest three branches carry 85%. With tunnelling, the conductivity within such a grain is 0.95 W/(m K) along a, 0.95 along b and 0.89 along c. Tunnelling isn't calculated again for the mean values without four-phonon scattering and with one isotope of each element, but is held at 0.18 W/(m K).", "By the fitted force constants, the lowest optical mode at Γ is 64 cm⁻¹, moving the atoms mostly perpendicular to c, with 55% of its kinetic energy on Cu (28% on Cu1 and 28% on Cu2) and 45% on Se; and the lowest mode of the waves that double the cell, at q = (1/2, 1/2, 0), is 43 cm⁻¹, moving the atoms mostly perpendicular to c, with 50% of its kinetic energy on Cu (50% on Cu1) and 50% on Se. A mode can be low because its atoms are heavy, so these shares needn't show which atom is held most loosely.", "At 600 K its phonons are strongly damped. Heat then also shifts their frequencies, which is left out, and can change the value by a third or more.", "A separate calculation of its harmonic spectrum, by frozen waves, found no imaginary mode at its own wavevectors."]}, "run_times": {"this_property": ["Drawing of randomly displaced supercells: 1 s on 4 vCPUs (AMD EPYC).", "r²SCAN single point, 136 runs (spin-polarised): from 27 s (27 atoms, 40 k-points) to 2.4 min (45 atoms, 60 k-points) on 16 vCPUs, summing to 2.7 h.", "phono3py and FourPhonon, phonon Boltzmann transport with three-phonon scattering and randomly sampled four-phonon processes, after a fit of force constants to given forces (9 atoms, 1,210 three-phonon q-points): 5.3 min on 16 vCPUs (AMD EPYC).", "Together these used 44 vCPU-hours."]}}